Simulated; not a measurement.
{"formula": "Cu3F8", "space_group": "P2_1/c", "property": "electric field gradients and quadrupole couplings", "method": {"name": "r²SCAN", "program": "dft", "known_error": "In our tests on 74 crystals, none a known magnet or with a U, 83 quadrupole couplings lay typically 10% from the measured ones, but small ones can be far off, and in four salts with nearly degenerate d orbitals Fe's Mössbauer splittings were mostly 1.6 to 3 times too large."}, "notes": ["The gradients are for atoms at rest. Vzz is the tensor's principal value of largest size. A coupling is the size of eQVzz/h, for the isotope's tabulated quadrupole moment Q (Stone, IAEA, INDC(NDS)-0833, 2021). A site's number counts its element's sites in the structure's order.", "The gradients are those of the magnetic state, whose order, uneven filling of the orbitals or slight distortion can give a site a gradient or an asymmetry that the structure's symmetry forbids. Where it makes a site's atoms differ, the largest is given. An NQR line leaves out the hyperfine field of that order, which would split it.", "The remaining notes are on the crystal's structure and ground state.", "r²SCAN can choose the wrong magnetic order, or give one to a crystal that really has none."], "caution": "The crystal's structure or ground state is in some doubt; see the notes after the results.", "values": {"sites": {"Cu1": {"Vzz_1e21_V_per_m2": -17.4, "asymmetry": 0.11, "Vzz_axis": "at 90° to its shortest bond (to F)", "isotope": "63Cu", "quadrupole_coupling_size_MHz": 92.5, "highest_NQR_line_MHz": 46.4}, "Cu2": {"Vzz_1e21_V_per_m2": 1.78, "asymmetry": 0.4, "Vzz_axis": "towards a neighbouring F", "isotope": "63Cu", "quadrupole_coupling_size_MHz": 9.46, "highest_NQR_line_MHz": 4.86}, "F1": {"Vzz_1e21_V_per_m2": 19.1, "asymmetry": 0.3}, "F2": {"Vzz_1e21_V_per_m2": -12.6, "asymmetry": 0.31}, "F3": {"Vzz_1e21_V_per_m2": -13.6, "asymmetry": 0.52}, "F4": {"Vzz_1e21_V_per_m2": 20.7, "asymmetry": 0.24}}}, "structure": {"cell": {"a": 5.009, "b": 11.228, "c": 5.084, "beta": 115.96}, "sites": [["Cu", "2a", 0, 0, 0], ["Cu", "4e", 0.373, 0.1853, 0.6144], ["F", "4e", -0.1009, 0.5783, 0.1497], ["F", "4e", 0.1599, 0.1843, 0.851], ["F", "4e", 0.405, 0.6975, 0.1051], ["F", "4e", 0.6205, 0.0642, 0.8473]], "relaxed_in": "r²SCAN", "starting_structure": "a guess, made by putting other elements into another crystal's structure, and relaxing or resizing it with learned potentials"}, "ground_state": {"method": "r²SCAN", "program": "dft", "energy_above_hull_meV_per_atom": 20, "magnetic_order": "ferrimagnetic"}, "notes_on_the_results": {"notes": ["By Löwdin's projections, Cu1's d orbitals hold 9.09 electrons, and dxy + dx²−y² − (dxz + dyz)/2 − dz² is −0.71, with z along the axis of Vzz; Cu2's d orbitals hold 8.82 electrons, and dxy + dx²−y² − (dxz + dyz)/2 − dz² is +0.04, with z along the axis of Vzz. These counts move charge from anions to cations, so they compare only between sites with like neighbours, and to about 0.03 electron. A positive imbalance makes Vzz more positive, but uneven p orbitals, which aren't counted, often outweigh it.", "The remaining notes are on the crystal's structure and ground state.", "The crystal's relaxation moved far from the starting structure.", "Without a U, the gap in r²SCAN of a compound with moments on an open d shell can be several times too narrow."]}, "run_times": {"this_property": ["r²SCAN single point with electric field gradients (22 atoms, 168 k-points, spin-polarised): 70 s on 16 vCPUs (AMD EPYC).", "r²SCAN single point (22 atoms, 168 k-points, spin-polarised): 56 s on 16 vCPUs (AMD EPYC).", "Together these used 34 vCPU-minutes."]}}